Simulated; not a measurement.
{"formula": "K2NaRuF6", "space_group": "P2_1/c", "property": "electric field gradients and quadrupole couplings", "method": {"name": "r²SCAN", "program": "dft", "known_error": "In our tests on 74 crystals, none a known magnet or with a U, 83 quadrupole couplings lay typically 10% from the measured ones, but small ones can be far off, and in four salts with nearly degenerate d orbitals Fe's Mössbauer splittings were mostly 1.6 to 3 times too large."}, "notes": ["The gradients are for atoms at rest. Vzz is the tensor's principal value of largest size. A coupling is the size of eQVzz/h, for the isotope's tabulated quadrupole moment Q (Stone, IAEA, INDC(NDS)-0833, 2021). A site's number counts its element's sites in the structure's order.", "The gradients are those of the magnetic state, whose order, uneven filling of the orbitals or slight distortion can give a site a gradient or an asymmetry that the structure's symmetry forbids. Where it makes a site's atoms differ, the largest is given. An NQR line leaves out the hyperfine field of that order, which would split it.", "The remaining notes are on the crystal's structure and ground state.", "r²SCAN can choose the wrong magnetic order, or give one to a crystal that really has none."], "caution": "The crystal's structure or ground state is in some doubt; see the notes after the results.", "values": {"sites": {"K": {"Vzz_1e21_V_per_m2": 1.34, "asymmetry": 0.35, "isotope": "39K", "quadrupole_coupling_size_MHz": 1.95, "highest_NQR_line_MHz": 0.995}, "Na": {"Vzz_1e21_V_per_m2": -0.073, "asymmetry": 0.35, "Vzz_axis": "at 76° to its shortest bond (to F)", "isotope": "23Na", "quadrupole_coupling_size_MHz": 0.184, "highest_NQR_line_MHz": 0.094}, "Ru": {"Vzz_1e21_V_per_m2": -23.5, "asymmetry": 0.01, "isotope": "101Ru", "quadrupole_coupling_size_MHz": 261, "highest_NQR_line_MHz": 78.3}, "F1": {"Vzz_1e21_V_per_m2": 11.2, "asymmetry": 0.0}, "F2": {"Vzz_1e21_V_per_m2": 10.9, "asymmetry": 0.37}, "F3": {"Vzz_1e21_V_per_m2": 10.9, "asymmetry": 0.38}}}, "structure": {"cell": {"a": 5.848, "b": 5.846, "c": 10.353, "beta": 124.48}, "sites": [["K", "4e", 0.2498, 0.0116, 0.75], ["Na", "2a", 0, 0, 0], ["Ru", "2d", 0.5, 0, 0.5], ["F", "4e", 0.242, 0.0016, 0.2608], ["F", "4e", 0.2346, 0.6964, 0.0096], ["F", "4e", 0.3135, 0.2248, 0.0096]], "relaxed_in": "r²SCAN", "starting_structure": "a calculated one from the Open Quantum Materials Database"}, "ground_state": {"method": "r²SCAN", "program": "dft", "energy_above_hull_meV_per_atom": 0, "magnetic_order": "antiferromagnetic", "kind_of_order_is_decided_in_this_method": false}, "notes_on_the_results": {"notes": ["The remaining notes are on the crystal's structure and ground state.", "The magnetic order is undecided, since the lowest states are too close to rank with confidence.", "The gap depends on the order: in r²SCAN and on the same k-points, another state, with a net moment of 1.0 μB per formula unit, has a gap that is 0.06 eV narrower.", "Without a U, the gap in r²SCAN of a compound with moments on an open d shell can be several times too narrow.", "The ground state leaves out spin–orbit coupling, which is strong on Ru, and can change or remove the moments, and with them the order and any gap."]}, "run_times": {"this_property": ["r²SCAN single point with electric field gradients (40 atoms, 75 k-points, spin-polarised): 1.7 min on 16 vCPUs (Intel Xeon)."]}}